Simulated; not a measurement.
{"formula": "AgCoPaO4", "space_group": "Imma", "property": "barrier to an ion's migration", "of": {"ion": "Ag", "charge": 1, "mechanism": "vacancy", "path": "the easiest that leads in all three directions"}, "method": {"name": "r²SCAN+U (U = 2.3 eV on Co) in a supercell, on paths from nudged elastic bands in the learned potential PET-OMat", "program": "The DFT code, with UPET 0.3.1 and ASE 3.30 for the paths", "known_error": "For vacancies of singly charged cations in eleven crystals in our tests, plain r²SCAN missed measured barriers by 0.1 eV on average, and at worst by 0.3 eV; none of those tests was on a magnet."}, "notes": ["The barrier is the least energy, above the lowest form of one isolated vacancy, at which the hops that were found join into one network in three directions. The energy to make the vacancy, its binding to other defects, and zero-point motion are left out.", "The supercell has 56 atoms and repeats every 9.4 Å, with the crystal's lattice held. The vacancy is made by removing Ag⁺, against a uniform background charge, so no polaron goes with it.", "Each energy has its own size correction, for the strain between the defect and its periodic copies, which the potential finds in a cell of 280 atoms.", "The search follows a limited number of forms and hops, and can miss a lower path.", "Fixed settings of the search for hops, unless a run says otherwise: BFGS relaxes the defect's forms to 0.015 eV/Å or for 150 steps, whichever comes first. A band starts with 5 to 9 images between its ends, and has springs of 1 eV/Å² and the improved tangent. FIRE moves it to 0.3 eV/Å or for 25 steps, and then, with its top image climbing and looser limits for the others, to 0.04 eV/Å or for 80 steps. A band that passes a resting place is split there. A top image that hasn't settled is then moved on its own, by BFGS. A hop is given up if its ends relax to other places, if over 0.12 eV/Å is left on its top image, or if an atom jumps over 2.2 Å between images. In a larger cell BFGS relaxes each form and saddle to 0.01 eV/Å or for 110 steps, with a saddle kept from moving along its band. Any band still running 120 minutes into the search is stopped, and so is any relaxation at 180 minutes.", "Fixed settings of DFT's correction of a hop: it takes up to 10 quasi-Newton steps, which start from the potential's force constants and move no atom over 0.2 Å. They end once the next is predicted to change the energy by under 0.02 eV, or 0.06 after the last that is allowed, and that change is added. A saddle whose first forces reach 0.15 eV/Å (rms) is also tested by a step off it.", "The values leave out spin–orbit coupling.", "The remaining notes are on the crystal's structure and ground state.", "Few compounds of Pa have been made, so a missing competing phase is likelier than usual.", "In our tests on oxides, the gap in r²SCAN with a U missed measured ones by 0.5 eV on average, and was about as often too wide as too narrow.", "r²SCAN+U can choose the wrong magnetic order, or give one to a crystal that really has none."], "caution": "Some of these results are doubtful; see the notes after them.", "structure": {"cell": {"a": 6.079, "b": 7.135, "c": 9.083}, "sites": [["Ag", "4e", 0, 0.25, 0.6742], ["Co", "4c", 0.25, 0.25, 0.25], ["Pa", "4a", 0, 0, 0], ["O", "8h", 0, 0.0475, 0.2323], ["O", "8i", 0.2186, 0.25, 0.0074]], "relaxed_in": "r²SCAN+U (U = 2.3 eV on Co)", "starting_structure": "a calculated one from the Alexandria database"}, "values": {"barrier_in_all_three_directions_eV": 0.52, "hops_calculated_in_DFT": [{"between": "two Ag sites", "length_Å": 4.77, "direction": "in the bc plane", "saddle_above_the_lowest_form_eV": 0.39}, {"between": "two Ag sites", "length_Å": 3.34, "direction": "in the ac plane", "saddle_above_the_lowest_form_eV": 0.52}], "neighbours_of_the_moving_ion": {"at_the_limiting_saddle": "6 O at 2.29 to 2.65 Å and 4 Pa at 3.28 Å", "nearest_other_atom_there": "Co at 3.59 Å", "nearest_O_there_had_they_not_moved": "2.34 to 2.62 Å", "nearest_O_when_it_is_on_its_lattice_site": "4 at 2.29 to 2.38 Å"}, "size_correction_in_the_barrier_eV": 0.0, "by_the_learned_potential_alone": {"barrier_in_all_three_directions_eV": 0.52, "energies_along_the_limiting_hop_without_size_correction_eV": [0.0, 0.12, 0.32, 0.47, 0.52, 0.47, 0.33, 0.12, 0.01], "limiting_hop_bows_by_Å": 0.0}}, "ground_state": {"method": "r²SCAN+U", "program": "dft", "energy_above_hull_meV_per_atom": 156, "magnetic_order": "antiferromagnetic"}, "notes_on_the_results": {"notes": ["The potential's own values, the neighbours at the saddle and the size corrections come from structures that the learned potential PET-OMat relaxed and DFT didn't. The potential was trained on PBE, and has no notion of charge.", "For the lowest vacancy, the limiting saddle and the other saddle, DFT's energy is that of a structure which the potential relaxed and DFT didn't, since DFT's forces on it were already small.", "The supercell's net moment is 0.0 μB with the vacancy at rest, and 0.0 at the saddle. Each was started from one pattern of spins, and other states of the spins or orbitals, which weren't searched, could shift the barrier.", "On the potential's vacancy and saddle, r²SCAN+U found forces of 0.05 eV/Å (rms), so small that the energy to be gained by relaxing was only estimated.", "The easiest path, which crosses the crystal along b, takes 0.39 eV, by a calculation that rests partly on structures which only the potential relaxed.", "To the potential this lattice is squeezed, with a mean pressure of 2.3 GPa, which can shift its own values. PET-OMat learned the oxides and fluorides of Co with a Hubbard U. PET-OMat takes no spins as input, and learned mostly from parallel ones.", "In the supercell the potential has 0.41 eV for the saddle that limits its own easiest path, and on the same structures, with no atom moved, a second potential, MACE-MPA-0, has 0.59 eV."]}, "run_times": {"this_property": ["The learned potential PET-OMat, relaxations and nudged elastic bands for a vacancy's hops (55 atoms, at least 2 paths, minima and saddles relaxed again with 279 atoms): 59 s on 16 vCPUs (Intel Xeon).", "The learned potential PET-OMat, finite-difference Hessian to precondition DFT's steps, 3 runs (55 atoms): 37 to 40 s each on 4 vCPUs (AMD EPYC), summing to 1.9 min.", "r²SCAN+U single point, 3 runs (55 atoms, 1 k-point, spin-polarised, charged cell): 1.9 to 2.4 min each on 4 vCPUs (AMD EPYC), summing to 6.2 min.", "Together these used 48 vCPU-minutes."]}}